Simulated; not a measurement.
{"formula": "Na2CoU2(C2O4)6·4H2O", "space_group": "P-1", "property": "Bader charges", "method": {"name": "r²SCAN+U (U = 2.3 eV on Co and 1 eV on uranium), with Bader's analysis of the density", "program": "our DFT code", "known_error": "In our tests on over 100 crystals, our DFT code's and VASP's mean charges of an element differed by 0.01 e in the median, and by about 0.3 e at most, in perchlorates, where our DFT code's match a calculation with all the electrons."}, "notes": ["A Bader charge is not an oxidation state: in a salt it's usually smaller, and in an alloy it also counts how the atoms share the space.", "Our own script averages the atoms' charges, and gives any maximum of the density on a bond between two like atoms of a non-metal or metalloid to those atoms.", "The values leave out spin–orbit coupling.", "The remaining notes are on the crystal's structure and ground state.", "The ground state's moments on uranium are the spins alone, without the orbital moments that spin–orbit coupling brings. The real moments on uranium, and their order, may be quite different, or they may vanish.", "In our tests on oxides, the gap in r²SCAN with a U missed measured ones by 0.5 eV on average, and was about as often too wide as too narrow.", "With spin–orbit coupling a gap in r²SCAN+U is usually too narrow, so it needn't be nearer the real one than the gap without.", "r²SCAN+U can choose the wrong magnetic order, or give one to a crystal that really has none."], "caution": "The crystal's structure or ground state is in some doubt; see the notes after the results.", "structure": {"cell": {"a": 6.458, "b": 7.827, "c": 12.785, "alpha": 76.56, "beta": 85.22, "gamma": 68.55}, "sites": [["Na", "2i", 0.2537, 0.8292, 0.2876], ["Co", "1a", 0, 0, 0], ["U", "2i", 0.2644, 0.3327, 0.3029], ["H", "2i", 0.1484, 0.1998, 0.8294], ["H", "2i", 0.2523, 0.989, 0.8186], ["H", "2i", 0.3205, 0.0512, 0.097], ["H", "2i", 0.4188, 0.8456, 0.0754], ["C", "2i", 0.0253, 0.5905, 0.4787], ["C", "2i", 0.1885, 0.7591, 0.7272], ["C", "2i", 0.1963, 0.589, 0.0597], ["C", "2i", 0.282, 0.5528, 0.7197], ["C", "2i", 0.3079, 0.3869, 0.0414], ["C", "2i", 0.4724, 0.9306, 0.4751], ["O", "2i", 0.0188, 0.1629, 0.2709], ["O", "2i", 0.0443, 0.2847, 0.4682], ["O", "2i", 0.1349, 0.5977, 0.3927], ["O", "2i", 0.1346, 0.7237, 0.9814], ["O", "2i", 0.1449, 0.4732, 0.7228], ["O", "2i", 0.1996, 0.071, 0.8702], ["O", "2i", 0.1757, 0.5992, 0.1577], ["O", "2i", 0.2848, 0.9391, 0.099], ["O", "2i", 0.3277, 0.2605, 0.1284], ["O", "2i", 0.3283, 0.8343, 0.7319], ["O", "2i", 0.3683, 0.3593, 0.9513], ["O", "2i", 0.3875, 0.9947, 0.3822], ["O", "2i", 0.4861, 0.2324, 0.4708], ["O", "2i", 0.4892, 0.4806, 0.7114]], "relaxed_in": "r²SCAN+U (U = 2.3 eV on Co and 1 eV on uranium)", "starting_structure": "a measured one from the Crystallography Open Database"}, "values": {"mean_charges_e": {"Na": 0.91, "Co": 1.49, "U": 2.81, "H": 0.64, "C": 1.76, "O": -1.25}, "mean_basin_volumes_Å3": {"Na": 9.4, "Co": 9.5, "U": 15.7, "H": 1.8, "C": 4.9, "O": 15.5}}, "ground_state": {"method": "r²SCAN+U", "program": "our DFT code", "energy_above_hull_meV_per_atom": 46, "magnetic_order": "ferromagnetic", "kind_of_order_is_decided_in_this_method": false}, "notes_on_the_results": {"notes": ["The basins leave out 3% of the cell, where the density is under 0.001 electrons per bohr³.", "The remaining notes are on the crystal's structure and ground state.", "The magnetic order is undecided, since the lowest states are too close to rank with confidence.", "The gap depends on the order: in r²SCAN+U and on the same k-points, another state, with opposed spins and no net moment, has a gap that is 0.09 eV wider.", "The ground state's band edges weren't searched for again with spin–orbit coupling, so its gap with that may be too wide."]}, "run_times": {"this_property": ["Our DFT code, r²SCAN+U single point with Bader charges (53 atoms, 90 k-points, spin-polarised): 4.0 min on 16 vCPUs (AMD EPYC)."]}}